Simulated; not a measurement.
{"formula": "Na2NpTeO7", "space_group": "Ama2", "property": "orbital make-up of the electronic states", "method": {"name": "r²SCAN, with Löwdin's projections of the states", "program": "our DFT code", "known_error": "In our tests on 61 crystals, our DFT code and VASP agreed within 0.05 eV on a centre and 1 point on a share nine times in ten, but another choice of orbitals often changes a share by 10 to 60% of itself, and typically moves a centre by 0.1 eV, or by 0.3 for an early metal's d and 0.7 for a metal's p."}, "notes": ["Our DFT code projects the states on free atoms' orbitals, made orthogonal by Löwdin's method, and our own script averages over energy, so counts and shares are approximate.", "A shell's centre is the mean energy of the middle 80% of its filled states, over all its element's atoms, and its marks are the means around their 10% and 90% points. Its count includes its share of the bonds, so a formally empty shell has one too.", "What a shell has below the lowest energy that is counted, as in the 2s bands of N, O and F, is left out, so its count can be short.", "Energies are from the valence-band top, and states are counted down to −12 eV, or −17 for Te 5s. A shell may have gaps between its marks, so its centre is a mean and needn't be a level. Weight in a distant band can pull a mark far out, and the centre too.", "In reality the 5f states of Np are much changed by spin–orbit coupling and by correlation, which are left out, so their figures are only a rough guide.", "The shares of the highest filled and the lowest empty state are means over any states that are degenerate with them. Those within 0.3 eV can differ, since a flatter band nearby can outweigh that state.", "The rest of the states lies in shells that aren't named, such as most elements' outer s, or in no orbital, as between the atoms. Most metals' empty p shells aren't projected on, so their neighbours' counts and shares take in part of that weight.", "The d shell of Np is wide enough to take in part of the neighbours' states, so its weight in the filled states can be too high.", "These states are calculated without spin–orbit coupling, which would split Te 5p.", "The remaining notes are on the crystal's structure and ground state.", "A partly filled 5f shell has several states in r²SCAN, and a calculation can end in one that is up to 0.1 eV per atom above the lowest, with another gap and another ranking of the magnetic orders.", "The ground state's moments on neptunium are the spins alone, without the orbital moments that spin–orbit coupling brings. The real moments on neptunium, and their order, may be quite different, or they may vanish.", "r²SCAN puts the filled 5f levels of neptunium too high and the empty ones too low, so the real gap may be much wider than r²SCAN's, as it was by 1.5 to 2 eV in our tests of three dioxides.", "With spin–orbit coupling a gap in r²SCAN is usually too narrow, so it needn't be nearer the real one than the gap without.", "r²SCAN can choose the wrong magnetic order, or give one to a crystal that really has none."], "caution": "The crystal's structure or ground state is in some doubt; see the notes after the results.", "values": {"filled_shells": {"Np 6d": {"electrons_per_atom": 1.6, "centre_eV": -3.94, "lower_mark_eV": -5.7, "upper_mark_eV": -2.4}, "Np 5f": {"electrons_per_atom": 3.6, "centre_eV": -1.79, "lower_mark_eV": -3.5, "upper_mark_eV": 0.0}, "Te 5s": {"electrons_per_atom": 0.7, "centre_eV": -9.72, "lower_mark_eV": -10.7, "upper_mark_eV": -6.3}, "Te 5p": {"electrons_per_atom": 1.2, "centre_eV": -5.81, "lower_mark_eV": -8.4, "upper_mark_eV": -3.7}, "O 2p": {"electrons_per_atom": 4.8, "centre_eV": -2.8, "lower_mark_eV": -5.4, "upper_mark_eV": -1.1}}, "shares_within_0.3_eV_of_the_valence_band_top_percent": {"Np 5f": 93, "O 2p": 6, "the rest": 1}, "shares_within_0.3_eV_of_the_conduction_band_bottom_percent": {"Np 5f": 85, "O 2p": 11, "Te 5s": 1, "Np 6d": 1, "Te 5p": 1, "the rest": 2}, "shares_of_the_highest_filled_state_percent": {"Np 5f": 92, "O 2p": 6, "the rest": 1}, "shares_of_the_lowest_empty_state_percent": {"Np 5f": 87, "O 2p": 10, "Te 5p": 1, "Np 6d": 1, "the rest": 2}}, "structure": {"cell": {"a": 7.505, "b": 10.394, "c": 7.507}, "sites": [["Na", "4a", 0, 0, 0], ["Na", "4b", 0.25, 0.23, 0.2677], ["Np", "4b", 0.25, 0.2397, 0.7554], ["Te", "4a", 0, 0, 0.5242], ["O", "4b", 0.25, 0.0533, 0.529], ["O", "4b", 0.25, 0.1512, 0.9673], ["O", "4b", 0.25, 0.3285, 0.5466], ["O", "8c", 0.0168, 0.3711, 0.2017], ["O", "8c", 0.0454, 0.3785, 0.84]], "relaxed_in": "r²SCAN", "starting_structure": "a guess, made by putting other elements into another crystal's structure, and relaxing or resizing it with learned potentials"}, "ground_state": {"method": "r²SCAN", "program": "our DFT code", "energy_above_hull_meV_per_atom": 0, "magnetic_order": "antiferromagnetic", "kind_of_order_is_decided_in_this_method": false}, "notes_on_the_results": {"notes": ["The remaining notes are on the crystal's structure and ground state.", "The magnetic order is undecided, since the lowest states are too close to rank with confidence.", "The gap depends on the order: in r²SCAN and on the same k-points, another state, with a net moment of 1.0 μB per formula unit, has a gap that is 0.06 eV narrower."]}, "run_times": {"this_property": ["Our DFT code, r²SCAN single point with density of states (22 atoms, 4×4×4 k-mesh, 648-point k-mesh for the density of states, spin-polarised): 5.3 min on 16 vCPUs (Intel Xeon)."]}}